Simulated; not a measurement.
{"formula": "Sr6Ga2RuO12", "space_group": "C2/m", "property": "relaxed structure and formation energy", "method": {"name": "r²SCAN", "program": "dft", "known_error": "On oxides and halides in our tests, it missed measured formation enthalpies by 0.07 eV per atom and volumes by 1% on average. Its competing phases and elements may have used any of our builds. Put on one zero, their energies agreed within 0.13 meV per atom in nine of ten, but about one magnetic run in fifty ended in another state."}, "notes": ["A learned potential took the relaxation's first steps, and DFT finished it. No distortion of lower symmetry was looked for, except any that an order of spins or orbitals brings, so the crystal may be unstable against one.", "The hull is built from a list of measured and predicted phases of these elements, in the same method. Most of those were relaxed by a learned potential and then loosely by DFT, which in a few left the potential's cell as it was.", "In our tests the cohesive energies of 22 transition metals missed by 0.4 eV per atom on average, and a compound carries its elements' errors in proportion.", "A label such as Sr1 counts that element's sites, in the structure's order.", "Our list of phases has no other structure of this formula, so none was compared.", "The calculation leaves out spin–orbit coupling, which is strong on Ru, and can change or remove the moments, and with them the order and any gap.", "r²SCAN can choose the wrong magnetic order, or give one to a crystal that really has none."], "caution": "Some of these results are doubtful; see the notes after them.", "values": {"formation_energy_eV_per_atom": -2.522, "energy_above_hull_meV_per_atom": 17, "cohesive_energy_eV_per_atom": 5.23, "band_gap_eV": 0.16, "density_g_per_cm3": 5.58, "volume_Å3_per_atom": 13.58, "magnetic_order": "antiferromagnetic", "kind_of_order_is_decided_in_this_method": true, "net_moment_μB_per_formula_unit": 0.0, "dimensions_of_bonding": 3, "is_polar": false, "nearest_neighbours_Å": {"Ru–O": 1.9, "Ga–O": 1.92, "Sr–O": 2.44}, "neighbours": {"Sr1 and Sr2": "9 O at 2.46 to 2.85 Å", "Sr3": "9 O at 2.44 to 2.76 Å", "Ga": "6 O at 1.92 to 2.04 Å [GaO₆ octahedron]", "Ru": "6 O (4 at 1.90 and 2 at 1.96 Å) [RuO₆ octahedron]", "O1": "2 Ga at 1.92 Å (180° apart) and 4 Sr (2 at 2.59 and 2 at 2.61 Å)", "O2": "1 Ru at 1.96 Å and 5 Sr (1 at 2.52, 2 at 2.76 and 2 at 2.85 Å)", "O3 and O4": "1 Ga at 1.98 to 1.99 Å and 5 Sr at 2.44 to 2.78 Å", "O5": "1 Ru at 1.90 Å, 1 Ga at 2.04 Å (Ru–O–Ga 179°) and 4 Sr (1 at 2.66, 2 at 2.67 and 1 at 2.71 Å)"}, "shortest_distances_of_other_pairs_Å": {"Sr–Ga": 3.16, "Sr–Ru": 3.31, "Sr–Sr": 3.55, "Ga–Ga": 3.83, "Ga–Ru": 3.94}, "lowest_mixture_of_other_formulas": [{"formula": "Sr4GaRuO8", "space_group": "Cmmm", "share_of_atoms": 0.667, "formation_energy_eV_per_atom": -2.536, "structure_is_by_analogy": true}, {"formula": "Sr4Ga2O7", "space_group": "P2_1/c", "share_of_atoms": 0.155, "formation_energy_eV_per_atom": -2.713, "structure_is_by_analogy": true}, {"formula": "Sr2Ga2O5", "space_group": "Pbca", "share_of_atoms": 0.107, "formation_energy_eV_per_atom": -2.596, "structure_is_from": "the Materials Project"}, {"formula": "SrO2", "space_group": "C2/c", "share_of_atoms": 0.071, "formation_energy_eV_per_atom": -2.097, "structure_is_from": "OQMD"}], "energy_above_that_mixture_meV_per_atom": 17}, "structure": {"cell": {"a": 16.57, "b": 5.521, "c": 6.813, "beta": 113.8}, "sites": [["Sr", "4i", 0.1244, 0, 0.7182], ["Sr", "4i", 0.2196, 0, 0.2877], ["Sr", "4i", 0.4522, 0, 0.7078], ["Ga", "4i", 0.3301, 0, 0.999], ["Ru", "2a", 0, 0, 0], ["O", "4e", 0.25, 0.25, 0], ["O", "4i", 0.0522, 0, 0.3137], ["O", "4i", 0.2855, 0, 0.6819], ["O", "4i", 0.3907, 0, 0.3169], ["O", "8j", 0.0808, 0.2445, 0.9995]], "relaxed_in": "r²SCAN", "before_relaxation": {"source": "a guess, made by putting other elements into another crystal's structure, and relaxing or resizing it with learned potentials", "space_group": "C2/m", "cell": {"a": 16.543, "b": 5.505, "c": 6.823, "beta": 113.75}, "sites": [["Sr", "4i", 0.124, 0, 0.7174], ["Sr", "4i", 0.2194, 0, 0.2888], ["Sr", "4i", 0.4518, 0, 0.7061], ["Ga", "4i", 0.3298, 0, 0.999], ["Ru", "2a", 0, 0, 0], ["O", "4e", 0.25, 0.25, 0], ["O", "4i", 0.0525, 0, 0.3155], ["O", "4i", 0.2858, 0, 0.6827], ["O", "4i", 0.3908, 0, 0.3158], ["O", "8j", 0.0804, 0.2442, 0.9999]]}}, "notes_on_the_results": {"notes": ["Through its 9 O, Sr1 shares faces with 5 Sr, 3 Ga and 1 Ru, edges with 4 Sr, and corners with 8 Sr and 1 Ru. Through its 9 O, Sr2 shares faces with 5 Sr, 3 Ga and 1 Ru, edges with 4 Sr, and corners with 8 Sr and 1 Ga. Through its 9 O, Sr3 shares faces with 5 Sr, 2 Ga and 2 Ru, edges with 4 Sr, and corners with 8 Sr and 1 Ga. Through its 6 O, Ga shares faces with 8 Sr, and corners with 2 Sr, 2 Ga (Ga–O–Ga 180°) and 2 Ru. Through its 6 O, Ru shares faces with 8 Sr, and corners with 2 Sr and 4 Ga.", "The formation energy is relative to fcc Sr (ferromagnetic in r²SCAN, unlike the real metal; the moments lower that metal by about 8 meV per Sr atom), α-Ga, hcp Ru and O₂ molecules.", "The SrO₂ in the mixture lies 9 meV per atom below a measured form, which is in space group I4/mmm (COD 1010114).", "The relaxed crystal is itself among the listed phases, one built by analogy with a form of Sr₆RuIr₂O₁₂.", "In its magnetic order, a distortion strains the crystal by up to 0.7% and shifts atoms by up to 0.04 Å, which is averaged out in the structure that is given. Before that averaging, Ru has 6 O (2 at 1.88, 2 at 1.93 and 2 at 1.96 Å).", "Whether the band gap is direct is left open, since the calculated cell, of 42 atoms, is nearly 6 copies of a smaller one, whose bands it folds together.", "Without a U, the gap in r²SCAN of a compound with moments on an open d shell can be several times too narrow."]}, "run_times": {"relaxation_and_ground_state": ["The learned potential PET-MAD, first guess at the structure, which DFT may not use (21 atoms): 12 s on 4 vCPUs (AMD EPYC).", "r²SCAN single point (21 atoms, 32 k-points, spin-polarised): 18 s on 4 vCPUs (AMD EPYC).", "r²SCAN single point, 17 runs: from 8 s (21 atoms, 100 k-points, light settings) to 2.3 min (42 atoms, 192 k-points, spin-polarised) on 16 vCPUs (AMD EPYC), summing to 11 min.", "r²SCAN relaxation, 2 runs (spin-polarised): 32 s (21 atoms, 144 k-points, 6 steps) and 2.7 min (42 atoms, 100 k-points, 10 steps) on 16 vCPUs (AMD EPYC).", "r²SCAN single point with band energies, 3 runs (42 atoms, 192 k-points, spin-polarised): from 1.9 min (bands at 53 k-points) to 3.9 min (bands at 156 k-points) on 16 vCPUs (AMD EPYC), summing to 8.1 min.", "Together these used 5.9 vCPU-hours."]}}